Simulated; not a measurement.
{"formula": "RaZnAsF", "space_group": "P4/nmm", "property": "refractive index and optical absorption", "method": {"name": "r²SCAN by independent particles, moved to HSE06's gap, without excitons, local fields, phonons or spin–orbit coupling", "program": "dft", "known_error": "In our tests on 54 crystals with direct gaps over 1.2 eV, it missed the refractive index measured below the gap by 3% on average, while Abbe numbers were about a quarter too high, and absorption near the edge was often only half the measured."}, "notes": ["The remaining notes are on the crystal's structure and ground state.", "Nearly all the compounds of Ra from which the hull is built are copies of like elements' compounds, so a missing competing phase is likelier than usual.", "With spin–orbit coupling a gap in r²SCAN is usually too narrow, so it needn't be nearer the real one than the gap without."], "caution": "Some of these results are doubtful; see the notes after them.", "values": {"refractive_index_at_long_wavelengths": 2.68, "electronic_permittivity": 7.16, "refractive_index_at_589_nm": 3.0, "refractive_index_at_589_nm_by_polarisation": {"across c": 3.16, "along c": 2.67}, "birefringence_at_long_wavelengths": 0.295, "birefringence_at_589_nm": 0.494, "abbe_number": null, "onset_of_direct_absorption_at_1_per_μm_eV": 2.38, "onset_above_band_gap_eV": 1.52, "onset_of_direct_absorption_at_10_per_μm_eV": 2.89, "direct_absorption_at_589_nm_per_μm": 0.59, "efficiency_of_an_ideal_solar_cell_0.5_μm_thick_by_direct_absorption_percent": 6.4}, "structure": {"origin_choice": 2, "cell": {"a": 4.299, "c": 9.849}, "sites": [["Ra", "2c", 0.25, 0.25, 0.3326], ["Zn", "2a", 0.75, 0.25, 0], ["As", "2c", 0.25, 0.25, 0.8528], ["F", "2b", 0.75, 0.25, 0.5]], "relaxed_in": "r²SCAN", "starting_structure": "a guess, made by putting other elements into another crystal's structure, with its cell estimated from like compounds, by learned potentials and a fit to DFT's volumes"}, "ground_state": {"method": "r²SCAN", "program": "dft", "energy_above_hull_meV_per_atom": 0, "magnetic_order": "none"}, "notes_on_the_results": {"notes": ["Every transition is moved up by 0.41 eV, which makes the least direct gap 0.86 eV, as in HSE06. That is also its band gap.", "The transition across r²SCAN's least direct gap, at Γ, is forbidden or nearly so: its Kane energy 2|p|²/m is under 0.01 eV. The first transition at that point whose mean Kane energy is 1 eV or more lies 1.55 eV higher.", "Direct absorption that is under 1 per μm, but can still matter in a thick piece, begins at the least direct gap of 0.86 eV.", "Some polarisation reaches 1 per μm at 2.24 eV, and at 3.01 eV all of them do, a spread of 0.77 eV. By axis, it is first reached at 2.24 eV across c and 3.01 eV along c.", "Up to 8 eV, the mean ε₂, smoothed by 0.1 eV, has peaks of 14 at 3.7 eV and 13 at 5.3 eV.", "Light of 589 nm lies above the direct gap, so the index there is the real part of a complex one, which we haven't tested and which can change fast with the wavelength. The mean index rises by 0.3475 from 656 to 486 nm, for an Abbe number of 5.8, which doesn't count, since the crystal absorbs at or near those wavelengths.", "Sunlight (AM1.5G) offers 52.2 mA/cm² above the band gap of 0.86 eV, of which a film 500 nm thick on a mirror, with no reflection at its front, absorbs 12.9. With only the radiative loss of a perfect absorber with that gap, a film's efficiency would be 6.4%.", "Spin–orbit coupling, which is left out, narrows the least direct gap by 0.15 eV, and may move the onsets by as much. The absorption at 589 nm could then be much stronger.", "The onsets share the error of HSE06's gap. In our tests on 27 semiconductors to which it gave under 1 eV, HSE06 missed the measured gap by 0.2 eV on average.", "The remaining notes are on the crystal's structure and ground state.", "In r²SCAN, a gap as narrow as this crystal's is often half the real one, or less."]}, "run_times": {"this_property": ["HSE06 single point with band energies (8 atoms, 147 k-points, bands at 2 k-points): 25 s on 32 vCPUs (Intel Xeon).", "r²SCAN single point with independent-particle optics, 2 runs (8 atoms, 192 k-points): 32 s (1 k-point for the optics, 21 empty bands) and 5.1 min (45 empty bands, k·p interpolation between the k-points) on 4 vCPUs (Intel Xeon).", "Together these used 36 vCPU-minutes."]}}